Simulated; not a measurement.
{"formula": "Cu3Co(PO4)4", "space_group": "Pm", "property": "surface energy and work function", "of": {"face": "(1 0 -1)", "terminations": ["O, with 2 O at 0.12 Å beneath it as cut", "3 O, with Cu at 0.34 Å beneath it as cut"]}, "method": {"name": "r²SCAN on a slab", "program": "dft", "known_error": "In our r²SCAN tests on four faces of Fe and Ni, work functions were 0.25 to 1.0 eV too low, and Fe's mean surface energy matched measurement; other magnets' are untested."}, "notes": ["The slab was started in the crystal's magnetic order, and no other was tried at the face.", "The surface stress is rough: in our test on one face of a metal, it went from 0.8 to 1.9 N/m with the mesh and the thickness.", "The moments are sizes, for each element's outermost atoms, however deep those lie. Each is within a sphere whose radius is about 0.4 of its atom's shortest bond, so a change in that bond at the face changes the value by that alone.", "The cut breaks 1.6 Co–O (1.97 Å) and 1.6 Cu–O (1.84 Å) bonds per nm², for the two new faces together.", "The slab's two sides differ, so its energy and stress are their means, and any pair of numbers is in the order of the terminations.", "The slab's atoms weren't shaken in DFT, so any distortion that orders the orbitals at the face may have been missed. In our tests with a U on six faces whose ions have a choice of orbitals, shaking lowered two surface energies, by 12 and 23%.", "The slab is bare and stoichiometric. A learned potential (PET-OMat) chose its cut and starting positions, from which r²SCAN relaxed it, with its middle held. A reconstruction may have been missed, and no other thickness was tried.", "The remaining notes are on the crystal's structure and ground state.", "r²SCAN can choose the wrong magnetic order, or give one to a crystal that really has none."], "caution": "Some of these results are doubtful; see the notes after them.", "structure": {"cell": {"a": 5.017, "b": 5.908, "c": 9.916, "beta": 93.27}, "sites": [["Cu", "1a", 0, 0, 0], ["Cu", "1a", 0.2333, 0, 0.4996], ["Cu", "1b", 0.5051, 0.5, 0.8791], ["Co", "1b", 0.8267, 0.5, 0.394], ["P", "1a", 0.4219, 0, 0.8044], ["P", "1a", 0.8061, 0, 0.2921], ["P", "1b", 0.3282, 0.5, 0.5796], ["P", "1b", 0.957, 0.5, 0.0816], ["O", "1a", 0.1108, 0, 0.3254], ["O", "1a", 0.1238, 0, 0.8286], ["O", "1a", 0.4509, 0, 0.6504], ["O", "1a", 0.7726, 0, 0.1377], ["O", "1b", 0.0185, 0.5, 0.2341], ["O", "1b", 0.2746, 0.5, 0.7302], ["O", "1b", 0.6221, 0.5, 0.5583], ["O", "1b", 0.6526, 0.5, 0.0531], ["O", "2c", 0.0943, 0.2988, 0.0149], ["O", "2c", 0.1602, 0.3065, 0.5063], ["O", "2c", 0.5796, 0.1987, 0.8697], ["O", "2c", 0.6747, 0.2094, 0.3535]], "relaxed_in": "r²SCAN", "starting_structure": "a calculated one from the Materials Project", "slab": {"atoms": 144, "thickness_A": 13.7, "surface_cell": {"a": 10.85, "b": 11.82, "gamma": 90.0}}}, "values": {"mean_surface_energy_J_per_m2": 0.37, "work_function_eV": [7.89, 8.03], "mean_tensile_surface_stress_averaged_over_directions_N_per_m": 0.3, "outer_atoms_move_out_from_slab_middle_A": [{"O": 0.05}, {"O": 0.05}], "moment_within_spheres_of_topmost_atoms_μB": [{"Co": 2.79}, {"Co": 2.96}], "their_moment_within_spheres_in_the_crystal_μB": [{"Co": 2.88}, {"Co": 2.88}]}, "ground_state": {"method": "r²SCAN", "program": "dft", "energy_above_hull_meV_per_atom": 89, "magnetic_order": "antiferromagnetic"}, "notes_on_the_results": {"notes": ["The atoms of so soft a crystal can stay where the learned potential left them, with forces under the limit, so the outer atoms' moves are unsure.", "In r²SCAN+U (U = 2.3 eV on Co) the crystal has a gap of 0.07 eV. Here it's relaxed and cut without the U, which our slabs keep only for closed shells, or for magnets with a clear gap. The slab's d or f electrons may still have settled in other orbitals than the crystal's, which isn't checked directly.", "The remaining notes are on the crystal's structure and ground state.", "Without a U, the gap in r²SCAN of a compound with moments on an open d shell can be several times too narrow."]}, "run_times": {"this_property": ["The learned potential PET-OMat, first guess at the structure, which DFT may not use (48 atoms): 13 s on 4 vCPUs (AMD EPYC).", "The learned potential PET-OMat, screening and relaxations of candidate slabs, 4 runs: from 3.2 min (at most 96 atoms, 1 face) to 15 min (at most 200 atoms, 8 faces) on 16 vCPUs (AMD EPYC), summing to 30 min.", "r²SCAN relaxation in a fixed cell, 4 runs (spin-polarised, cell with vacuum): from 12 min (96 atoms, 16 k-points, 12 steps) to 47 min (96 atoms, 25 k-points, 26 steps) on 16 vCPUs (Intel Xeon), summing to 1.8 h.", "r²SCAN single point, 7 runs (spin-polarised): from 5.2 min (48 atoms, 375 k-points) to 21 min (96 atoms, 30 k-points, cell with vacuum) on 16 vCPUs, summing to 78 min.", "r²SCAN single point with band energies (96 atoms, 30 k-points, bands at 14 k-points, spin-polarised, cell with vacuum): 27 min on 16 vCPUs (Intel Xeon).", "Together these used 65 vCPU-hours.", "These runs were for 4 cuts of its faces together."]}}